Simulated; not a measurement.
{"series": "SiH3Cl* → SiH3* + Cl* on δ-Ni₂Si(100)", "what_changes": "the layer that covers the face", "about": "These values are gathered from the members' own records, and the series may have further members that aren't given here. A pair of members is compared in the methods that have both. The methods disagree on it if two put it in opposite orders, each by more than any stated margin, and it's otherwise too close to tell if one is within that margin. Signs are counted likewise. A percentage is null where the mean size is within the margin. Agreement between methods doesn't show that they're right.", "quantities": [{"quantity": "the top above the free molecule, in eV", "methods_and_checks": ["Plane-wave PAW DFT. rev-vdW-DF2 made the structures and vibrations, from starts that learned potentials proposed, and r²SCAN+rVV10, optB88-vdW and RPBE are single points on those structures. optB88-vdW is close kin to rev-vdW-DF2, so their agreement shows little. RPBE has no dispersion, so it binds large fragments too weakly, to the slab and to each other. A star marks what is adsorbed. Energies are electronic, with no zero-point energy unless they say so. PET-MAD ran with D3 dispersion. A covered cell keeps its whole layer, and no barrier to getting through that is counted. Against 15 barriers of small molecules on Ru, Rh, Ir and NiAl, derived from measurements (three are those of functionals that match molecular beams, one of them RPBE), the mean absolute error was 0.41 eV (46% of the mean size) in rev-vdW-DF2, 0.50 (55%) in r²SCAN+rVV10, 0.35 (39%) in optB88-vdW and 0.16 (18%) in RPBE. On average rev-vdW-DF2 put the 7 from the gas 0.56 eV (77%) too low, the 5 splittings on the surface 0.29 eV (31%) too low and the 3 recombinations 0.28 eV (22%) too high. In rev-vdW-DF2, 29 differences between them of over 0.2 eV (0.87 on average) were 58% off, and 86% had the right sign. So rev-vdW-DF2 missed our pass mark (0.2 eV and 25%, with differences under 50% off and 85% right in sign). RPBE met it. Trends between faces are barely tested. No measured case had a halogen, a precursor or a large ligand, or was on Mo or a silicide. That check is of clean faces. Among spectators only two values were checked, water's binding among O on Ru and CO's barrier to burning among O on Rh (with 0.44 of a layer, against the measured 0.5), and the mean absolute error was 0.18 eV (20% of the mean size) in rev-vdW-DF2, 0.33 (37%) in r²SCAN+rVV10, 0.18 (21%) in optB88-vdW and 0.27 (30%) in RPBE. These are too few for a pass."], "members": [{"member": "none", "rev-vdW-DF2": -1.24, "r²SCAN+rVV10": -1.5, "optB88-vdW": -1.06, "RPBE": -0.4}, {"member": "CH2CHCH2*, 3 in the cell, or 2.9 a nm²", "note": "Its own record lists doubts. ", "rev-vdW-DF2": -0.21, "r²SCAN+rVV10": -0.36, "optB88-vdW": -0.16, "RPBE": 1.04}, {"member": "PF3*, 3 in the cell, or 2.9 a nm²", "note": "Its own record lists doubts. ", "rev-vdW-DF2": -0.97, "r²SCAN+rVV10": -1.16, "optB88-vdW": -0.91, "RPBE": 0.11}, {"member": "CO*, 6 in the cell, or 5.7 a nm²", "note": "In DFT a rough band between a minimum of the reactants and one of the products showed no saddle above both, so the top is the highest minimum on it. Its own record lists doubts. ", "rev-vdW-DF2": -0.5, "r²SCAN+rVV10": -0.72, "optB88-vdW": -0.44, "RPBE": 0.79}, {"member": "Cl*, 6 in the cell, or 5.7 a nm²", "note": "Its own record lists doubts.", "rev-vdW-DF2": -1.06, "r²SCAN+rVV10": -1.31, "optB88-vdW": -0.98, "RPBE": 0.1}, {"member": "Si*, 14 in the cell, or 13.4 a nm²", "note": "Its own record lists doubts.", "rev-vdW-DF2": 0.17, "r²SCAN+rVV10": 0.18, "optB88-vdW": 0.17, "RPBE": 0.9}], "agreement": {"margin": 0.05, "all methods but RPBE": {"on_each_member's_sign": {"agree": 6, "disagree": 0}, "on_each_pair's_order": {"agree": 15, "disagree": 0}}, "all methods": {"on_each_member's_sign": {"agree": 2, "disagree": 4}, "on_each_pair's_order": {"agree": 13, "disagree": 1, "too_close_to_tell": 1}}, "r²SCAN+rVV10 against rev-vdW-DF2": {"on_each_member's_sign": {"agree": 6, "disagree": 0}, "on_each_pair's_order": {"agree": 15, "disagree": 0}, "mean_difference": -0.177, "mean_absolute_difference_as_percent_of_the_mean_size": 26.0, "mean_absolute_difference_in_changes_between_members_as_percent_of_their_mean_size": 16.7}, "optB88-vdW against rev-vdW-DF2": {"on_each_member's_sign": {"agree": 6, "disagree": 0}, "on_each_pair's_order": {"agree": 15, "disagree": 0}, "mean_difference": 0.0717, "mean_absolute_difference_as_percent_of_the_mean_size": 10.4, "mean_absolute_difference_in_changes_between_members_as_percent_of_their_mean_size": 9.8}, "RPBE against rev-vdW-DF2": {"on_each_member's_sign": {"agree": 2, "disagree": 4}, "on_each_pair's_order": {"agree": 13, "disagree": 1, "too_close_to_tell": 1}, "mean_difference": 1.06, "mean_absolute_difference_as_percent_of_the_mean_size": 153.0, "mean_absolute_difference_in_changes_between_members_as_percent_of_their_mean_size": 40.8}}}]}